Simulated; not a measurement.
{"formula": "Fe2CoAl", "space_group": "P4mm", "property": "electric field gradients and quadrupole couplings", "method": {"name": "r²SCAN", "program": "dft", "known_error": "In our tests on 74 crystals, none a known magnet or with a U, 83 quadrupole couplings lay typically 10% from the measured ones, but small ones can be far off, and in four salts with nearly degenerate d orbitals Fe's Mössbauer splittings were mostly 1.6 to 3 times too large."}, "notes": ["The gradients are for atoms at rest. Vzz is the tensor's principal value of largest size. A coupling is the size of eQVzz/h, for the isotope's tabulated quadrupole moment Q (Stone, IAEA, INDC(NDS)-0833, 2021). A site's number counts its element's sites in the structure's order.", "The gradients are those of the magnetic state, whose order, uneven filling of the orbitals or slight distortion can give a site a gradient or an asymmetry that the structure's symmetry forbids. Where it makes a site's atoms differ, the largest is given. An NQR line leaves out the hyperfine field of that order, which would split it.", "The remaining notes are on the crystal's structure and ground state.", "r²SCAN puts the magnetic metals Cr, Fe and Co too low in energy beside many of their compounds, so one that has been made can seem unstable, most of all where that element is among its competing phases.", "r²SCAN can give a metal moments that are too large, or that the real one lacks, and can choose the wrong order."], "caution": "Some of these results are doubtful; see the notes after them.", "structure": {"cell": {"a": 2.9, "c": 5.615}, "sites": [["Fe", "1a", 0, 0, 0], ["Fe", "1b", 0.5, 0.5, 0.2456], ["Co", "1a", 0, 0, 0.4828], ["Al", "1b", 0.5, 0.5, 0.7376]], "relaxed_in": "r²SCAN", "starting_structure": "a calculated one from the Alexandria database"}, "values": {"sites": {"Fe1": {"Vzz_1e21_V_per_m2": 3.14, "asymmetry": 0.0}, "Fe2": {"Vzz_1e21_V_per_m2": 0.34, "asymmetry": 0.0}, "Co": {"Vzz_1e21_V_per_m2": -0.95, "asymmetry": 0.0, "isotope": "59Co", "quadrupole_coupling_size_MHz": 9.63, "highest_NQR_line_MHz": 2.06}, "Al": {"Vzz_1e21_V_per_m2": 0.02}}}, "ground_state": {"method": "r²SCAN", "program": "dft", "energy_above_hull_meV_per_atom": 83, "magnetic_order": "antiferromagnetic"}, "notes_on_the_results": {"notes": ["By Löwdin's projections, Al's p orbital along the axis of Vzz holds 0.96 electrons, and the two across it 0.87 each on average. These counts move charge from anions to cations, so they compare only between sites with like neighbours, and to about 0.03 electron. In our tests an imbalance of under 0.2 electron followed the gradient poorly.", "At Fe1, Fe2 and Co, a coarser mesh of k-points may change the gradient by up to a quarter, or by 0.04 × 10²¹ V/m² where it is small.", "At Al the asymmetry comes out as 0.00, with Vzz along c (towards a neighbouring Fe), and 27Al's coupling and highest NQR line as 0.055 and 0.017 MHz. Only Vzz is given as a value, and it shows only that the gradient is near zero, since in a metal so small a one may be mostly the k-mesh's noise.", "The remaining notes are on the crystal's structure and ground state.", "Another structure of this formula, one from OQMD in space group F-43m, lies 13 meV per atom below the crystal."]}, "run_times": {"this_property": ["r²SCAN single point with electric field gradients, 2 runs (8 atoms, spin-polarised): 33 s (1,936 k-points) and 3.8 min (3,920 k-points) on 16 vCPUs.", "r²SCAN single point (8 atoms, 864 k-points, spin-polarised): 2.7 min on 4 vCPUs (Intel Xeon).", "Together these used 80 vCPU-minutes."]}}